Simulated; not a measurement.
{"formula": "CuMgPdO4", "space_group": "Imma", "property": "band gap and magnetic moments under pressure", "method": {"name": "r²SCAN, from cells of slightly less and more volume with the shape and atoms relaxed, at 0 K", "program": "dft", "known_error": "In our tests of r²SCAN on nine mostly stiff crystals without moments, the gap's dE/d ln V was on average 1.0 eV from the measured one and its dE/dP 7 meV per GPa, though a soft crystal's error per GPa can be many times that, and those tests say nothing of a magnet's slopes."}, "notes": ["The remaining notes are on the crystal's structure and ground state.", "r²SCAN binds monovalent Cu in oxides too weakly against divalent Cu and the metal, by about 0.1 eV for each Cu atom in our test against measurement. So it makes Cu₂O unstable against CuO and Cu, though the real one is stable.", "r²SCAN can choose the wrong magnetic order, or give one to a crystal that really has none."], "caution": "Some of these results are doubtful; see the notes after them.", "structure": {"cell": {"a": 5.754, "b": 5.961, "c": 9.012}, "sites": [["Cu", "4c", 0.25, 0.25, 0.25], ["Mg", "4e", 0, 0.25, 0.6554], ["Pd", "4a", 0, 0, 0], ["O", "8h", 0, 0.0291, 0.2229], ["O", "8i", 0.2309, 0.25, 0.982]], "relaxed_in": "r²SCAN", "starting_structure": "a calculated one from the Alexandria database"}, "values": {"gap_slope_with_pressure_meV_per_GPa": -6.8, "gap_slope_with_log_volume_eV": 1.07, "least_direct_gap_slope_with_log_volume_eV": 0.69, "log_moment_slope_with_log_volume": 0.03, "hydrostatic_bulk_modulus_GPa": 157}, "ground_state": {"method": "r²SCAN", "program": "dft", "energy_above_hull_meV_per_atom": 41, "band_gap_eV": 0.64, "magnetic_order": "antiferromagnetic"}, "notes_on_the_results": {"notes": ["With 2% less and more volume (steps of 0.02 in ln V), and the shape and atoms relaxed, in the same magnetic order, the pressure changes by +3.27 and −2.99 GPa, which is a bulk modulus of 157 GPa. Each 1% of volume changes a by 0.32%, b by 0.27% and c by 0.40%.", "The r²SCAN gap changes by −23 meV when squeezed and by +20 meV when stretched, so dE/d ln V is 1.07 eV and dE/dP is −6.8 meV per GPa.", "The least direct gap changes by −15 meV when squeezed and by +13 meV when stretched, so its dE/d ln V is 0.69 eV and its dE/dP is −4.4 meV per GPa.", "The integral of the spin density's size, which is 0.15 μB per atom, changes by −0.06% when squeezed and by +0.05% when stretched, so d ln m/d ln V is 0.03.", "A slope of under 1 eV in the volume is within the method's error, so even its sign is unsure.", "The remaining notes are on the crystal's structure and ground state.", "Without a U, the gap in r²SCAN of a compound with moments on an open d shell can be several times too narrow."]}, "run_times": {"this_property": ["r²SCAN relaxation in a fixed cell, 7 runs (28 atoms, 128 k-points, spin-polarised): from 36 s (1 step) to 79 s (5 steps) on 16 vCPUs (AMD EPYC), summing to 7.1 min.", "r²SCAN single point with band energies, 3 runs (28 atoms, 128 k-points, bands at 53 k-points, spin-polarised): 43 to 49 s each on 16 vCPUs (AMD EPYC), summing to 2.3 min.", "Together these used 2.5 vCPU-hours."]}}